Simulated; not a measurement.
{"formula": "Ba3CrN3", "space_group": "Cmcm", "property": "band gap", "method": {"name": "HSE06, without phonons or spin–orbit coupling", "program": "dft", "known_error": "We have no test on such magnets, and in our tests on 44 magnetic insulators of 3d metals HSE06 missed the measured gap by 0.7 eV on average."}, "notes": ["Whether the gap is direct is judged in the zone of the magnetic cell, which is twice as large as the crystal's primitive cell and folds its bands.", "HSE06 can open a false gap in a magnetic chalcogenide, pnictide or intermetallic compound of V, Cr, Fe, Co or Ni that is really a metal, or make a real gap far too wide: in one of our tests three times the measured one."], "caution": "The crystal's structure or ground state is in some doubt; see the notes after the results.", "structure": {"cell": {"a": 9.045, "b": 11.136, "c": 5.839}, "sites": [["Ba", "4c", 0, 0.1105, 0.25], ["Ba", "8g", 0.1999, 0.3823, 0.25], ["Cr", "4c", 0, 0.7067, 0.25], ["N", "4c", 0, 0.8659, 0.25], ["N", "8g", 0.1718, 0.6375, 0.25]], "relaxed_in": "r²SCAN", "starting_structure": "a guess, made by putting other elements into another crystal's structure, and relaxing or resizing it with learned potentials"}, "values": {"band_gap_eV": 0.11, "gap_type": "indirect", "least_direct_gap_eV": 0.21, "sizes_of_the_largest_moments_within_atomic_spheres_μB": {"Cr": 0.71}}, "ground_state": {"method": "r²SCAN", "program": "dft", "energy_above_hull_meV_per_atom": 125, "band_gap_eV": 0.0, "magnetic_order": "antiferromagnetic", "kind_of_order_is_decided_in_this_method": false}, "notes_on_the_results": {"notes": ["The remaining notes are on the crystal's structure and ground state.", "The crystal lies 125 meV per atom above another structure of this formula, one from the Materials Project in space group P6_3/m.", "The magnetic order is undecided, since the lowest states are too close to rank with confidence. DFT often gives a metal weak moments that the real one lacks, so this one's may not be real."]}, "run_times": {"this_property": ["HSE06 single point with band energies, 5 runs (28 atoms, 30 k-points, spin-polarised): from 2.8 min (bands at 8 k-points) to 3.1 min (bands at 5 k-points) on 32 vCPUs (Intel Xeon), summing to 15 min.", "PBEsol+U single point, 4 runs (28 atoms, 4 k-points, spin-polarised): 11 to 17 s each on 4 vCPUs (Intel Xeon), summing to 57 s.", "PBEsol+U search for the lowest filling of the orbitals (28 atoms, 4 k-points, spin-polarised, light settings): 5.7 min on 4 vCPUs (Intel Xeon).", "Together these used 8.2 vCPU-hours."]}}